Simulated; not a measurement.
{"formula": "C14H15N3O3", "space_group": "P-1", "property": "relaxed structure and formation energy", "method": {"name": "r²SCAN+rVV10", "program": "dft", "known_error": "On molecular and organic crystals with hydrogen in our tests, none with a Hubbard U, it put 14 formation energies 0.1 eV per atom below their measured enthalpies, and made volumes 5% too small, on average. Its competing phases and elements may have used any of our builds. Put on one zero, their energies agreed within 0.13 meV per atom in nine of ten, but about one magnetic run in fifty ended in another state."}, "notes": ["The hull is built from a list of measured and predicted phases of these elements, in the same method. Most of those were relaxed by a learned potential and then loosely by DFT, which in a few left the potential's cell as it was.", "The formation energy leaves out zero-point energy, which matters with so much hydrogen, and in our tests those of compounds rich in N–H bonds lay 0.06 to 0.19 eV per atom below their measured enthalpies.", "The cohesive energy is relative to free atoms, and not to free molecules.", "An organic compound can lie far above the hull and still keep, since its bonds change only over high barriers.", "The groups are judged by their atoms' distances, and leave out bonds to metals.", "A label such as C1 counts that element's sites, in the structure's order.", "The formation energy is relative to graphite, H₂ molecules, O₂ molecules and N₂ molecules.", "Our list of phases has no other structure of this formula, so none was compared.", "In a crystal of molecules, the gap in r²SCAN+rVV10 was typically 35 to 45% narrower than by G₀W₀ in our tests."], "structure": {"cell": {"a": 8.645, "b": 8.735, "c": 8.847, "alpha": 80.19, "beta": 84.98, "gamma": 67.22}, "sites": [["C", "2i", 0.0501, 0.0935, 0.1988], ["C", "2i", 0.1123, 0.1144, 0.3293], ["C", "2i", 0.1385, 0.099, 0.0596], ["C", "2i", 0.1672, 0.5716, 0.0989], ["C", "2i", 0.1698, 0.6041, 0.3494], ["C", "2i", 0.2549, 0.1194, 0.6172], ["C", "2i", 0.2595, 0.1471, 0.3244], ["C", "2i", 0.2837, 0.1315, 0.0506], ["C", "2i", 0.3022, 0.6203, 0.0605], ["C", "2i", 0.3061, 0.6542, 0.3227], ["C", "2i", 0.3197, 0.172, 0.4636], ["C", "2i", 0.3432, 0.1607, 0.1802], ["C", "2i", 0.3634, 0.7026, 0.454], ["C", "2i", 0.3729, 0.6628, 0.1735], ["H", "2i", 0.0675, 0.9245, 0.7947], ["H", "2i", 0.0428, 0.1104, 0.4369], ["H", "2i", 0.1059, 0.4579, 0.7464], ["H", "2i", 0.0924, 0.0807, 0.9568], ["H", "2i", 0.1371, 0.2149, 0.6496], ["H", "2i", 0.1107, 0.5379, 0.0117], ["H", "2i", 0.1146, 0.5974, 0.4641], ["H", "2i", 0.2168, 0.5654, 0.6984], ["H", "2i", 0.2345, 0.004, 0.6161], ["H", "2i", 0.3454, 0.0954, 0.7051], ["H", "2i", 0.3521, 0.1391, 0.943], ["H", "2i", 0.3497, 0.6267, 0.9433], ["H", "2i", 0.4028, 0.3204, 0.6515], ["H", "2i", 0.4766, 0.7034, 0.1431], ["H", "2i", 0.4956, 0.2281, 0.2645], ["O", "2i", 0.2206, 0.4558, 0.7489], ["O", "2i", 0.2795, 0.7244, 0.5748], ["O", "2i", 0.4795, 0.2003, 0.1626], ["N", "2i", 0.1006, 0.5642, 0.241], ["N", "2i", 0.4338, 0.2364, 0.443], ["N", "2i", 0.4902, 0.2722, 0.5669]], "relaxed_in": "r²SCAN+rVV10", "before_relaxation": {"source": "a measured one from the Crystallography Open Database", "space_group": "P-1", "cell": {"a": 8.68, "b": 8.877, "c": 9.273, "alpha": 81.28, "beta": 86.26, "gamma": 70.48}, "sites": [["C", "2i", 0.0543, 0.096, 0.1929], ["C", "2i", 0.1115, 0.1177, 0.3201], ["C", "2i", 0.1435, 0.1015, 0.0659], ["C", "2i", 0.1732, 0.5724, 0.0976], ["C", "2i", 0.1737, 0.6034, 0.3358], ["C", "2i", 0.2409, 0.1295, 0.6039], ["C", "2i", 0.2599, 0.1473, 0.3237], ["C", "2i", 0.2878, 0.1318, 0.0648], ["C", "2i", 0.3045, 0.6245, 0.0664], ["C", "2i", 0.3078, 0.6578, 0.3148], ["C", "2i", 0.3168, 0.1743, 0.4615], ["C", "2i", 0.3473, 0.1573, 0.1918], ["C", "2i", 0.3643, 0.7061, 0.4437], ["C", "2i", 0.3732, 0.6682, 0.1751], ["H", "2i", 0.0451, 0.9225, 0.8071], ["H", "2i", 0.0504, 0.1125, 0.4058], ["H", "2i", 0.088, 0.472, 0.743], ["H", "2i", 0.1057, 0.0847, 0.9802], ["H", "2i", 0.1261, 0.1897, 0.6038], ["H", "2i", 0.1288, 0.5425, 0.0224], ["H", "2i", 0.1292, 0.5952, 0.4295], ["H", "2i", 0.2, 0.555, 0.694], ["H", "2i", 0.256, 0.0162, 0.6173], ["H", "2i", 0.2919, 0.1541, 0.682], ["H", "2i", 0.3473, 0.1353, 0.978], ["H", "2i", 0.347, 0.6302, 0.9719], ["H", "2i", 0.418, 0.313, 0.641], ["H", "2i", 0.4624, 0.7043, 0.1553], ["H", "2i", 0.499, 0.218, 0.271], ["O", "2i", 0.2203, 0.4627, 0.74], ["O", "2i", 0.2787, 0.7294, 0.5547], ["O", "2i", 0.4876, 0.1929, 0.1798], ["N", "2i", 0.1055, 0.5624, 0.2302], ["N", "2i", 0.4335, 0.2335, 0.4472], ["N", "2i", 0.4896, 0.269, 0.5707]]}}, "values": {"formation_energy_eV_per_atom": -0.2, "energy_above_hull_meV_per_atom": 205, "cohesive_energy_eV_per_atom": 4.94, "band_gap_eV": 2.38, "gap_is_direct": true, "least_direct_gap_eV": 2.38, "density_g_per_cm3": 1.5, "volume_Å3_per_atom": 8.67, "magnetic_order": "none", "covalent_groups_of_non_metals_per_formula_unit": {"C14H13N3O2": 1, "H2O": 1}, "dimensions_of_bonding": 0, "is_polar": false, "nearest_neighbours_Å": {"H–O": 0.97, "H–N": 1.03, "C–H": 1.08, "C–O": 1.24, "C–N": 1.3, "C–C": 1.38}, "neighbours": {"C1, C2, C3, C8, C9 and C14": "1 H at 1.08 Å and 2 C at 1.38 to 1.40 Å (C–C–C 119 to 122°)", "C4 and C5": "1 H at 1.08 to 1.09 Å, 1 N at 1.33 to 1.34 Å and 1 C at 1.39 to 1.40 Å (N–C–C 123 to 124°)", "C6": "3 H at 1.09 Å and 1 C at 1.49 Å", "C7 and C10": "3 C at 1.40 to 1.48 Å", "C11": "1 N at 1.30 Å and 2 C at 1.46 and 1.49 Å", "C12": "1 O at 1.34 Å and 2 C at 1.40 and 1.42 Å", "C13": "1 O at 1.24 Å, 1 N at 1.36 Å and 1 C at 1.48 Å", "H1, H2, H4, H5, H6, H7, H9, H10, H11, H12 and H14": "1 C at 1.08 to 1.09 Å", "H3": "1 O at 0.99 Å, facing 1 N at 1.86 Å (O–H···N 173°)", "H8": "1 O at 0.97 Å, facing 1 O at 1.84 Å (O–H···O 160°)", "H13": "1 N at 1.03 Å, facing 1 O at 1.81 Å (N–H···O 162°)", "H15": "1 O at 1.01 Å, facing 1 N at 1.63 Å (O–H···N 147°)", "O1": "2 H at 0.97 and 0.99 Å (107° apart)", "O2": "1 C at 1.24 Å", "O3": "1 H at 1.01 Å and 1 C at 1.34 Å", "N1": "2 C at 1.33 and 1.34 Å (118° apart)", "N2": "1 C at 1.30 Å and 1 N at 1.37 Å (C–N–N 119°)", "N3": "1 H at 1.03 Å, 1 C at 1.36 Å and 1 N at 1.37 Å (C–N–N 116°)"}, "lowest_mixture_of_other_formulas": [{"formula": "NH3·H2O", "space_group": "Pbca", "share_of_atoms": 0.6, "formation_energy_eV_per_atom": -0.675}, {"formula": "C", "share_of_atoms": 0.4}], "energy_above_that_mixture_meV_per_atom": 205}, "measured": ["Measured at 291 K: a = 8.680 Å, b = 8.877 Å, c = 9.273 Å, α = 81.28°, β = 86.26° and γ = 70.48° (Tai and Kong, Zeitschrift für Kristallographie - New Crystal Structures 221, 341, 2006; COD 8102005). The relaxed volume is 8.8% smaller. In the measured cell, the relaxed fractional coordinates put every atom but H within 0.19 Å of its measured place, and every H within 0.60 Å. A measured place of H is often rough, above all where it was found with X-rays, which hardly see H and put it too near the atom that it is bonded to."], "notes_on_the_results": {"notes": ["DFT reaches this structure both by itself and after a learned potential has taken the relaxation's first steps. No distortion of lower symmetry was looked for, except any that an order of spins or orbitals brings, so the crystal may be unstable against one.", "Its volume ends 9% smaller than in the measured structure from which it began. The calculation leaves out thermal and zero-point expansion.", "The strongest bonds, judged by their lengths, form separate C₁₄H₁₃O₂N₃ and H₂O groups, and the shortest contact between those is H–O at 1.81 Å. Between atoms other than H it is O–O at 2.77 Å.", "No moments survive from a start with parallel spins.", "The band gap is direct, at the zone-boundary point k = (0.5, 0, 0). The valence bands are as high at the zone-boundary point k = (0, 0, 0.5), to within 0.01 eV. Here k is in the reciprocal axes of the conventional cell."]}, "run_times": {"relaxation_and_ground_state": ["The learned potential PET-MAD, first guess at the structure, which DFT may not use (70 atoms): 45 s on 4 vCPUs (Intel Xeon).", "r²SCAN+rVV10 single point, 2 runs (70 atoms, spin-polarised): 16 s (18 k-points) and 21 s (3×3×3 k-mesh) on 16 vCPUs.", "r²SCAN+rVV10 relaxation, 5 runs (70 atoms): from 15 s (3×3×3 k-mesh, 2 steps) to 38 s (18 k-points, 15 steps) on 16 vCPUs, summing to 2.1 min.", "r²SCAN+rVV10 single point with band energies, 2 runs (70 atoms, 3×3×3 k-mesh): 18 s (bands at 31 k-points) and 25 s (bands at 77 k-points) on 16 vCPUs (AMD EPYC).", "Together these used 58 vCPU-minutes."]}}